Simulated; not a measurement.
{"formula": "NaBaP3O6N3H3", "space_group": "C2/m", "property": "spin–orbit splittings at the band edges", "method": {"name": "r²SCAN with spin–orbit coupling", "program": "dft", "known_error": "In our tests on 11 semiconductors with no atom heavier than tellurium, r²SCAN's split-off energies were typically 5% under the measured ones (in Carrier and Wei, arXiv:cond-mat/0403409), while its gaps are usually too narrow, and its spin splittings have had only one test against measurement (Sakano et al., arXiv:1205.3005)."}, "notes": ["The bands, and so the gap, were made self-consistent with spin–orbit coupling, with no atom moved.", "The crystal has an inversion, which with time reversal keeps every level twofold, so no band's spins are split.", "Coordinates of k are in the reciprocal axes of the conventional cell.", "The remaining notes are on the crystal's structure and ground state.", "The gap in r²SCAN is typically 20 to 30% too narrow, by our tests."], "structure": {"cell": {"a": 10.831, "b": 10.33, "c": 7.923, "beta": 115.48}, "sites": [["Na", "4g", 0, 0.1787, 0], ["Ba", "4i", 0.4311, 0, 0.1933], ["P", "4i", 0.1994, 0, 0.4152], ["P", "8j", 0.2061, 0.1427, 0.7409], ["O", "4i", 0.1084, 0, 0.208], ["O", "4i", 0.3512, 0, 0.4741], ["O", "8j", 0.1176, 0.2436, 0.7701], ["O", "8j", 0.1403, 0.3492, 0.1584], ["N", "4i", 0.166, 0, 0.8108], ["N", "8j", 0.1595, 0.1284, 0.5111], ["H", "4i", 0.0669, 0, 0.7951], ["H", "8j", 0.0787, 0.1831, 0.4251]], "relaxed_in": "r²SCAN", "starting_structure": "a measured one from the Crystallography Open Database"}, "values": {"r²SCAN_gap_without_the_coupling_eV": 5.56, "r²SCAN_gap_with_the_coupling_eV": 5.56, "valence_top_at": "zone-boundary point k = (0, 1, 0)", "conduction_bottom_at": "Γ", "valence_spin_splitting_meV": 0, "valence_spin_splitting_coefficient_α_eV_Å": 0, "conduction_spin_splitting_meV": 0, "conduction_spin_splitting_coefficient_α_eV_Å": 0}, "ground_state": {"method": "r²SCAN", "program": "dft", "energy_above_hull_meV_per_atom": 0, "magnetic_order": "none"}, "notes_on_the_results": {"notes": ["Without the coupling, neither edge is a threefold level that lies clear of the other bands, so no split-off energy is given."]}, "run_times": {"this_property": ["r²SCAN+SOC single point with band energies (34 atoms, 3×3×3 k-mesh, with a search for the band edges over many further k-points): 20 s on 16 vCPUs (AMD EPYC)."]}}